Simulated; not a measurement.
{"formula": "MoBr2Cl2", "space_group": "C2/m", "property": "altermagnetism and spin splitting", "method": {"name": "r²SCAN+U+rVV10 (U = 2.7 eV on Mo)", "program": "dft", "known_error": "Its classing of a given order agreed with a second analysis for all 137 antiferromagnets in our tests, so it is as sure as the calculated order and structure."}, "notes": ["These values belong to the calculated collinear order, which may well not be the real one, and another order would have others.", "In the calculated order, spins are opposed in all of the Mo–Mo pairs at 3.69 Å and in none at 3.79 Å. The real crystal's pattern can be another.", "The remaining notes are on the crystal's structure and ground state.", "r²SCAN+U+rVV10 can choose the wrong magnetic order, or give one to a crystal that really has none.", "With a U, an order of the d orbitals can distort a crystal far more than it really does."], "caution": "The crystal's structure or ground state is in some doubt; see the notes after the results.", "structure": {"cell": {"a": 11.422, "b": 8.09, "c": 7.485, "beta": 129.23}, "sites": [["Mo", "4i", -0.0003, 0, -0.247], ["Br", "4i", 0.208, 0, 0.2043], ["Br", "4i", 0.2022, 0, 0.6988], ["Cl", "8j", -0.0001, 0.2862, 0.2466]], "relaxed_in": "r²SCAN+U+rVV10 (U = 2.7 eV on Mo)", "starting_structure": "a calculated one from the Open Quantum Materials Database"}, "values": {"is_altermagnet": false, "largest_spin_moment_within_a_sphere_μB": 1.44}, "ground_state": {"method": "r²SCAN+U+rVV10", "program": "dft", "energy_above_hull_meV_per_atom": 116, "magnetic_order": "antiferromagnetic"}, "notes_on_the_results": {"notes": ["It isn't an altermagnet, since a translation takes one spin's atoms to the other's, which makes the two spins' bands the same at every k-point. None of the orders that were searched is one.", "The remaining notes are on the crystal's structure and ground state.", "A U works against bonds between atoms of Mo or W, and favours moments in their place. In this crystal, atoms of Mo or W have moments, and their polyhedra share edges or faces. Not all such neighbours really bond. But if these do, their moments, their couplings and the gap may be false, and a form with shorter bonds may be more stable.", "The gap in r²SCAN+U+rVV10 may be too narrow, but a U on Mo or W can also open a gap in a crystal that is really a metal."]}}